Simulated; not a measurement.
{"formula": "ScInSn2Cl8", "space_group": "P-1", "property": "Mössbauer parameters", "of": {"nucleus": "119Sn"}, "method": {"name": "r²SCAN+rVV10", "program": "dft", "known_error": "In our tests its isomer shifts missed 27 measured ones by 0.12 mm/s on average, and its splittings were typically a quarter off, and too large for tin(II)."}, "notes": ["The parameters are for atoms at rest. Velocities are for the γ ray of 23.87 keV. The splitting has the sign of eQVzz, for the excited level's tabulated quadrupole moment Q of −132 mb (Stone, IAEA, INDC(NDS)-0833, 2021).", "The isomer shift is against CaSnO₃ or SnO₂, from the density at the nucleus by a straight line that is fitted to the measured shifts of 27 sites. How well it ranks similar crystals hasn't been tested.", "Spin–orbit coupling is left out, which can move the gradients at and beside In and Sn. In our tests it moved some heavy elements' by next to nothing, and Bi's in Bi₂Se₃ by over half.", "The remaining notes are on the crystal's structure and ground state.", "The gap of a halide in r²SCAN+rVV10 is typically 25 to 35% too narrow, by our tests."], "caution": "The crystal's structure or ground state is in some doubt; see the notes after the results.", "values": {"sites": {"Sn": {"isomer_shift_mm_per_s": 3.98, "quadrupole_splitting_mm_per_s": 1.19, "Vzz_1e21_V_per_m2": -14.0, "asymmetry": 0.38, "Vzz_axis": "at 19° to its shortest bond (to Cl)"}}}, "structure": {"cell": {"a": 5.988, "b": 6.919, "c": 8.119, "alpha": 92.72, "beta": 105.31, "gamma": 93.51}, "sites": [["Sc", "1a", 0, 0, 0], ["In", "1b", 0, 0, 0.5], ["Sn", "2i", 0.5308, 0.5761, 0.7652], ["Cl", "2i", 0.2091, 0.218, 0.8526], ["Cl", "2i", 0.1543, 0.7156, 0.8824], ["Cl", "2i", 0.3469, 0.0521, 0.2633], ["Cl", "2i", 0.2477, 0.5977, 0.47]], "relaxed_in": "r²SCAN+rVV10", "starting_structure": "a calculated one from the Alexandria database"}, "ground_state": {"method": "r²SCAN+rVV10", "program": "dft", "energy_above_hull_meV_per_atom": 46, "magnetic_order": "none"}, "notes_on_the_results": {"notes": ["By Löwdin's projections, Sn's valence shell holds 1.91 s and 1.34 p electrons, of which the p orbital along the axis of Vzz holds 0.53 electrons, and the two across it 0.41 each on average. These counts move charge from anions to cations, so they compare only between sites with like neighbours, and to about 0.03 electron. In our tests an imbalance of under 0.2 electron followed the gradient poorly. In a few test crystals an s electron was worth about +3.6 mm/s of shift, and a p electron −0.4.", "The remaining notes are on the crystal's structure and ground state.", "The crystal's relaxation moved far from the starting structure."]}, "run_times": {"this_property": ["r²SCAN+rVV10 single point with electric field gradients (12 atoms, 144 k-points): 14 s on 16 vCPUs (Intel Xeon).", "r²SCAN+rVV10 single point (12 atoms, 144 k-points): 13 s on 16 vCPUs (AMD EPYC).", "Together these used 7.2 vCPU-minutes."]}}